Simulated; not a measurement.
{"film": "amorphous In–Ga oxide (In:Ga = 1:1)", "defect": "an oxygen vacancy", "series": "Oxygen vacancies in amorphous In–Ga oxide (In:Ga = 1:1), from site to site", "method": "Plane-wave PAW DFT in our DFT code, at the one k-point (¼, ¼, ¼) and at the film's own fixed lattice. r²SCAN found the structures, with the middle of a smooth cutoff at 330 eV in the searches and then at 540 eV. HSE06, DD-PBE0 and HISS are single points at those structures, at 510 eV. DD-PBE0 has 1/ε∞ = 0.275 of exact exchange, by the film's calculated ε∞, and HISS is a double range-separated hybrid. An even number of electrons was relaxed without spin, and then tested for a lower magnetic state in r²SCAN, but in the hybrids only at saddles with a narrow gap. \"HSE06, relaxed\" is no single point, but has each structure converged again in HSE06. At each charge DFT relaxed starting structures about the site, and for a full shell that stayed there a learned potential proposed more. The lowest form at the site was taken, which needn't be the lowest in the cell. Where hops were searched, it then settled, step by step, into any lower minimum that it reaches with its electrons kept, either over less than 0.2 eV or, if that minimum is no hop away, by a way no higher than its lowest hop. Values are for the settled form unless they say otherwise. A vacancy lies at that O site of the perfect film which is left over when all O are matched to those by the least movement, so it can move while trapped electrons stay on some of the same metals. An ionised one often settles at another site, and its main level then includes that move. Annealing, which wasn't done, would let an ionised one find lower sites and the glass close up further about it, and so raise its levels. A formation energy has the Fermi level at the conduction edge, counts O from ½O₂ and H from ½H₂ at rest, and has Kumagai and Oba's correction for a charge's images. A level (q/q′) is the Fermi level at which those charges tie. Levels are counted from the same method's conduction edge in the perfect cell, with its atoms at rest, so a negative one is in the gap and a positive one in the band. That edge is at Γ, from a 2×2×2 mesh. Electrons that spread over more than a quarter of the atoms are the band's, and give no value. Atoms' shares and charges, lengths and harmonic wavenumbers are r²SCAN's. A free energy adds the ideal gas and three modes for each atom that comes or goes, and no other change in the film's vibrations or edges. To see whether the glass itself had relaxed, each full shell's form was undone, with any missing O put back in the best of up to 25 holes. A form one hop away wasn't, and may include such a gain. It's the end of one of the lowest few hops, and others may end lower. In, Ga and Zn count as bonded to O within 2.65, 2.35 and 2.5 Å, and to H within 2.45, 2.2 and 2.25. A bond to O is broken or made if it passes that by 0.15 Å on both sides. Coordinates are in Å from the O, the vacant site, the H or the middle of two H.", "film's_making": "The film is modelled by 8 cubic, periodic and stoichiometric cells of 180 atoms, with no surface and no hydrogen of their own. A learned potential cooled each from a melt, at 10 K/ps from 1,900 to 700 K, at no pressure. r²SCAN relaxed the cells to zero pressure, though a cube keeps a shear stress of about 1 GPa, and aged them: it put a vacancy (neutral, and +2) or a proton at each O, or a hydride beside each metal atom, relaxed, undid that and relaxed again, and kept any form that was over 0.04 eV lower with no O–O or metal–metal bond. A wider search can still find lower ones. A sputtered or ALD film isn't made so, and its structure may differ.", "known_errors": "At 34 sites r²SCAN's search was repeated with twice the effort and another seed. Of their 60 forms, 49 kept their energy within 0.05 eV. Seven came out lower, by up to 0.4 eV (about 30% of r²SCAN's gap), and four higher, by up to 0.75. Forms in five compositions were relaxed again in cells eight times as large, in r²SCAN at the lower cutoff and with no new search. Some bare vacancies then gave their electrons to the band, and fell by 0.4 to 1.5 eV (30% of r²SCAN's gap or more), so the small cell can hold forms that a film wouldn't. They were all three neutral ones whose filled level lay within 0.3 eV of the conduction edge, three of 13 from there to 0.7, and seven of nine at +1 within 0.6, but none of 13 deeper forms. With electrons kept at the defect, 39 levels moved by 0.05 eV (root mean square; 4% of that gap), and 81 formation energies by 0.06, but 20 others, in which more than five atoms move over 0.5 Å, by 0.18 (15%). At the same structures, 16 r²SCAN levels differed in VASP by 0.04 eV, and 40 formation energies by 0.07 (root mean squares; 3 and 5% of the gap). From each method's conduction edge, 29 levels lay on average 0.57 eV higher in r²SCAN than in the RPA with G₀W₀'s edge, and 0.40 higher in HSE06 (19 and 14% of G₀W₀'s gap). DD-PBE0's and HISS's differed from the RPA's by 2 and 5% of it (root mean squares), though their gaps are 17% wider. Where the ionised vacancy barely stays at its site, how far it settles depends on the search. ", "lab_check": "We found no measured thermodynamic level or formation energy of this defect in an amorphous film, so those and their trends with composition are unchecked. In crystalline ZnO, each method makes the vacancy deep, with no stable +1 charge, as is observed. Its filled level's depth there was 32% (1.0 eV) less than its absorption peak's energy in HSE06, which misses our bar of 0.8 eV, and 9 to 11% less in DD-PBE0 and HISS. With no bar set, 53 neutral vacancies' filled levels in amorphous InGaZnO₄ were compared with the mean optical depths of states in two sorts of transistor, which were put down to vacancies only by comparison with DFT. On average HSE06's were 17 and 31% too shallow, DD-PBE0's 36 and 13% too deep, and HISS's within 15%. HSE06's gap of amorphous InGaZnO₄ is 21% under measured ones, and DD-PBE0's and HISS's are 8 to 9% over.", "cell": {"atoms": "In36 Ga36 O108", "side_Å": 13.21, "film's_density_g/cm³": 6.02}, "site": "cell 5, site 99 (Ga3), an O that was chosen at random, apart from its cell's others", "that_O_in_the_perfect_film": {"its_metals_(and_how_many_O_each_has)": "Ga at 1.87 Å (4 O), Ga at 1.88 Å (4 O), Ga at 1.93 Å (4 O)", "Bader_charge_e": -1.32, "electron's_potential_energy_over_the_mean_at_O_eV": -0.68, "atoms_within_3.5_Å_xyz": "O 0.00 0.00 0.00; Ga -0.41 -1.39 1.19; Ga -0.37 -0.44 -1.79; Ga 1.43 1.30 0.01; O 2.73 0.05 -0.05; O -2.25 -1.40 1.03; O -2.23 -0.32 -1.93; O 0.58 -1.90 -2.29; O 1.03 2.60 1.21; O -0.04 0.89 -3.04; O 0.15 -3.12 0.71; O 1.59 2.45 -1.47; O 0.10 -1.38 2.99; In -3.39 0.01 -0.20; O -2.82 1.88 0.63"}, "cell's_gap_eV": {"r²SCAN": 1.53, "HSE06": 2.55, "DD-PBE0": 3.49, "HISS": 3.51, "HSE06, relaxed": 2.64}, "calculated_static_permittivity_in_the_correction": 12.9, "charges": [{"charge": "+2", "starting_structures": "29, of which 13 went to another place or bonding", "has_settled_at_another_O_site": {"its_metals_(and_how_many_O_each_has)": "Ga at 1.82 Å (4 O), Ga at 1.86 Å (4 O), In at 2.15 Å (6 O)", "Bader_charge_e": -1.32, "electron's_potential_energy_over_the_mean_at_O_eV": 0.16}, "from_the_chosen_site_Å": 3.05, "film's_change": {"furthest_move": "O by 3.02 Å", "move_over_0.5_Å": "4 O, 2 In and 1 Ga", "bonds_broken": "3 In–O and 1 Ga–O", "bonds_made": "1 In–O and 6 Ga–O"}, "atoms_within_3.5_Å_xyz": "O 1.07 -0.73 0.62; Ga 0.65 -1.53 -0.99; Ga -0.04 -0.42 2.08; O 0.53 -0.17 -2.30; In -0.52 2.30 0.06; O -1.22 1.16 1.72; O -1.66 -1.38 1.93; O -0.91 -2.62 -1.18; O 0.96 2.56 -1.41; O -2.43 1.71 -0.86; O 1.34 0.69 2.82; In -3.17 -0.03 1.31; O 1.18 3.07 1.09", "formation_energy_eV": {"r²SCAN": 2.14, "HSE06": 2.43, "DD-PBE0": 3.3, "HISS": 3.67, "HSE06, relaxed": 2.45}, "of_which_the_images'_correction_in_r²SCAN_eV": 0.45, "formation_energy_at_the_chosen_site,_before_it_settles_eV": {"r²SCAN": 4.27, "HSE06": 4.4, "DD-PBE0": 5.22, "HISS": 5.4, "HSE06, relaxed": 4.48}}, {"charge": "+1", "starting_structures": "6", "trapped_electrons": {"of_the_highest_filled_level": "Ga with 3 O has 33% (and gains 0.48 e)"}, "film's_change": {"furthest_move": "O by 1.30 Å", "move_over_0.5_Å": "5 O and 2 Ga", "bonds_broken": "4 In–O and 1 Ga–O", "bonds_made": "1 In–O and 3 Ga–O"}, "trapped_electrons'_Kohn–Sham_level_eV": {"r²SCAN": -0.38, "HSE06": -0.77, "DD-PBE0": -1.59, "HISS": -1.27, "HSE06, relaxed": -0.91}, "formation_energy_eV": {"r²SCAN": 4.14, "HSE06": 4.38, "DD-PBE0": 4.88, "HISS": 5.39, "HSE06, relaxed": 4.41}, "of_which_the_images'_correction_in_r²SCAN_eV": 0.1}, {"charge": "0", "starting_structures": "28", "trapped_electrons": {"of_the_highest_filled_level": "Ga with 3 O has 24% (and gains 0.69 e), Ga with 3 O has 18% (and gains 0.48 e)", "closest_of_those_metals": "Ga–Ga at 2.45 Å, against 3.13 in the perfect film"}, "film's_change": {"furthest_move": "O by 1.60 Å", "move_over_0.5_Å": "3 O, 1 In and 2 Ga", "bonds_broken": "2 In–O and 1 Ga–O", "bonds_made": "2 Ga–O"}, "atoms_within_3.5_Å_xyz": "Ga -0.38 -0.52 -1.24; Ga -0.47 -1.48 1.02; O 0.29 1.18 -1.51; Ga 1.66 1.63 -0.33; O 2.59 0.09 -0.13; O -2.18 -0.18 -1.89; O -2.38 -1.49 1.02; O 0.41 -1.75 -2.39; O 1.04 2.66 1.05; O -0.04 -1.47 2.91; O 0.12 -3.29 0.71; O -0.47 1.26 3.13; O -2.81 1.86 0.59; In -3.44 -0.03 -0.17", "trapped_electrons'_Kohn–Sham_level_eV": {"r²SCAN": -1.01, "HSE06": -1.67, "DD-PBE0": -2.53, "HISS": -2.29, "HSE06, relaxed": -1.7}, "formation_energy_eV": {"r²SCAN": 3.75, "HSE06": 3.54, "DD-PBE0": 3.59, "HISS": 3.94, "HSE06, relaxed": 3.53}}], "level_(+2/0)_from_the_conduction_edge_eV": {"r²SCAN": 0.8, "HSE06": 0.56, "DD-PBE0": 0.14, "HISS": 0.14, "HSE06, relaxed": 0.54}, "stable_charge_at_the_conduction_edge,_before_any_hop": {"r²SCAN": "+2", "HSE06": "+2", "DD-PBE0": "+2", "HISS": "+2", "HSE06, relaxed": "+2"}, "those_methods_agree_on_it": true, "levels_with_every_charge_at_the_chosen_site_eV": {"(+2/0)": {"r²SCAN": -0.26, "HSE06": -0.43, "DD-PBE0": -0.82, "HISS": -0.73, "HSE06, relaxed": -0.48}, "(+2/+1)": {"r²SCAN": -0.14, "HSE06": -0.01, "DD-PBE0": -0.34, "HISS": -0.02, "HSE06, relaxed": -0.07}, "(+1/0)": {"r²SCAN": -0.39, "HSE06": -0.84, "DD-PBE0": -1.29, "HISS": -1.45, "HSE06, relaxed": -0.88}}, "correlation_energy_U_there,_the_second_electron's_level_less_the_first's_eV": {"r²SCAN": -0.25, "HSE06": -0.83, "DD-PBE0": -0.95, "HISS": -1.43, "HSE06, relaxed": -0.81}, "repeats": [{"method": "Exact exchange with RPA correlation in our DFT code, on r²SCAN's orbitals, with a screening cutoff of 200 eV and at the same k-point and structures. The program warns of so coarse a mesh, but in one InGaZnO₄ cell a 2×2×2 one moved a level and two barriers by under 0.01 eV (about 1% of a barrier). The gap and the edge are G₀W₀'s, on r²SCAN, with a 2×2×2 mesh and a screening cutoff of 100 eV, and the images' correction is r²SCAN's.", "cell's_gap_eV": 2.93, "level_(+2/0)_from_the_conduction_edge_eV": 0.16}], "notes": ["At charge +2, a plain relaxation, as the O left it, took the vacancy to another site, and lower than its form at the chosen site settled, so it settled from there instead.", "At charge +1, in r²SCAN, the highest filled level lies over the conduction edge or within 0.6 eV of it, so in a larger cell the band may take its electrons."], "note_on_the_runs": "A run of rough relaxations has up to four, with the time of all and the steps of the longest.", "run_times": ["rough r²SCAN relaxations of a search, in our DFT code, 41 runs (179 to 180 atoms): 52 to 1,083 s each on 8 vCPUs (AMD EPYC, Intel Xeon).", "relaxations with a learned potential, and not DFT, 2 runs (179 atoms): 7 s each on one shared H100.", "r²SCAN relaxation and single point, in our DFT code, 5 runs (179 to 180 atoms): 215 to 1,414 s each on 8 vCPUs (AMD EPYC, Intel Xeon).", "single points in HSE06, DD-PBE0, HISS, with the search for lower states, in our DFT code (179 atoms): 52 s on one H100.", "HSE06 relaxation and single point, in our DFT code (179 atoms): 29 s on one H100.", "rough r²SCAN relaxations of a search, in our DFT code, 10 runs (179 to 180 atoms): 138 to 2,252 s each on 4 vCPUs (AMD EPYC, Intel Xeon).", "single points in HSE06, DD-PBE0, HISS, with the search for lower states, in our DFT code, 3 runs (179 to 180 atoms): 39 to 56 s each on one H200.", "HSE06 relaxation and single point, in our DFT code, 3 runs (179 to 180 atoms): 20 to 33 s each on one H200.", "single points in HSE06, DD-PBE0, HISS, with the search for lower states, in our DFT code (179 atoms): 5,207 s on 16 vCPUs (Intel Xeon).", "HSE06 relaxation and single point, in our DFT code (179 atoms): 2,459 s on 16 vCPUs (Intel Xeon).", "the molecule O₂ in each method, in our DFT code (2 atoms): 256 s on 8 vCPUs (AMD EPYC).", "r²SCAN force constants by finite differences, in our DFT code (180 atoms): 230 s on 8 vCPUs (AMD EPYC).", "single point with r²SCAN, then GW, in our DFT code (180 atoms): 42 s on one H200.", "single point with r²SCAN, then the RPA, in our DFT code (179 atoms): 319 s on one H100.", "single point with r²SCAN, then the RPA, in our DFT code (179 atoms): 98 s on one H200.", "single points in r²SCAN, HSE06, DD-PBE0, HISS, with the search for lower states, in our DFT code (180 atoms): 144 s on one H200.", "single points in HSE06, with the search for lower states, in our DFT code (180 atoms): 40 s on one H200."]}